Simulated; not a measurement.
{"host": "amorphous Ru₅₀Ta₅₀", "what": "The cells of an amorphous conductor, as hosts for diffusing guests.", "lab_check": "Only four hosts' densities were compared with measured ones, and with no pass mark. The main method's was 3% under that of Ta–Si–N (from Pokela et al.'s atomic density, 1991), 7% over that of Ni–P (Ogi et al., 2002), 0.2% under that of CuZr (as quoted in arXiv:2508.11989), and 3% under that of Pd₄Si (as quoted by Rodríguez et al., 2022).", "method": "Plane-wave PAW r²SCAN, with a Gaussian smearing of 0.1 eV. The lattices and values are on a shifted 2×2×2 mesh, and the atoms were last relaxed at the one k-point (¼, ¼, ¼). PBEsol's and RPBE's densities only scale those cells to the same pressure. The states at the Fermi level are a mean over 0.5 eV, of both spins. Neighbours lie within 0.45 Å of the sum of the two covalent radii.", "cells": "3 periodic cells with no surface, chosen from four or five for a low energy and no strong Bragg peak, though so small a cell can be partly ordered or demixed. Learned potentials quenched them from the melt (NEP89, under 1 GPa, at about 9 K/ps; PET-MAD-S 1.6 at about 60 and 70 K/ps). The learned PET-MAD-S 1.6 annealed each briefly and kept whichever of 550 or more local disturbances, swaps of unlike atoms among them, lowered it, and r²SCAN relaxed it to about zero stress. Such a glass can still settle further, and a deposited film can be more porous, less pure or crystalline.", "atoms_in_a_cell": {"Ru": 50, "Ta": 50}, "in_r²SCAN_without_spin": {"density_g_cm3": 14.5, "one_cell's_rough_bulk_modulus_GPa": 250, "states_at_the_Fermi_level_per_eV_and_atom": 0.72, "mean_Bader_charges_e": {"Ru": -1.0, "Ta": 1.0}}, "density_g_cm3": {"r²SCAN": 14.5, "PBEsol": 14.72, "RPBE": 14.03}, "neighbours_in_r²SCAN": {"Ru around Ru": {"count": 4.97, "mean_Å": 2.87}, "Ta around Ru": {"count": 7.19, "mean_Å": 2.83}, "Ru around Ta": {"count": 7.19, "mean_Å": 2.83}, "Ta around Ta": {"count": 6.87, "mean_Å": 3.15}}, "cells_in_r²SCAN_Å": [{"lattice": [[11.434, -0.015, 0.054], [-0.015, 12.023, -0.153], [0.053, -0.15, 11.744]], "atoms": "Ru 11.46 5.36 9.82; Ru 0.53 0.23 8.81; Ru 3.46 2.04 0.62; Ru 8.04 2.21 4.78; Ru 8.31 2.47 9.83; Ru 7.08 4.09 11.68; Ru 3.01 3.98 5.64; Ru 0.93 2.86 4.61; Ru 7.47 11.64 9.74; Ru 3.00 1.86 9.49; Ru 3.18 9.94 2.66; Ru 10.55 1.51 11.20; Ru 11.32 6.38 0.68; Ru 2.34 4.47 8.62; Ru 1.78 2.14 7.17; Ru 4.15 4.96 1.05; Ru 8.05 8.61 6.83; Ru 5.62 5.34 6.21; Ru 3.27 8.95 7.30; Ru 7.12 10.03 4.78; Ru 1.28 5.63 4.38; Ru 5.94 8.80 8.74; Ru 4.36 10.57 5.09; Ru 7.26 8.21 0.99; Ru 4.58 11.21 9.52; Ru 8.06 0.14 3.06; Ru 10.14 2.48 6.53; Ru 1.69 7.14 8.56; Ru 5.60 8.24 3.45; Ru 0.90 7.74 5.97; Ru 0.49 2.19 1.66; Ru 6.61 4.27 8.99; Ru 3.12 7.88 4.33; Ru 1.92 8.42 0.51; Ru 10.24 7.04 3.51; Ru 0.75 10.60 0.98; Ru 9.02 6.47 10.69; Ru 6.22 6.00 2.03; Ru 5.19 2.93 4.59; Ru 9.69 10.33 8.06; Ru 8.14 10.76 0.47; Ru 10.78 10.95 3.66; Ru 4.55 6.31 8.69; Ru 9.87 4.35 4.45; Ru 1.80 10.29 10.13; Ru 4.24 0.63 2.93; Ru 5.71 0.34 0.46; Ru 9.03 2.97 2.02; Ru 9.84 6.40 6.03; Ru 4.83 0.89 7.23; Ta 4.54 3.42 7.62; Ta 1.58 3.74 11.68; Ta 0.63 8.68 2.93; Ta 2.81 3.31 2.83; Ta 10.33 9.17 5.59; Ta 11.33 4.51 2.47; Ta 0.22 8.12 10.41; Ta 4.38 8.02 1.18; Ta 1.53 0.68 11.27; Ta 9.37 4.53 8.62; Ta 8.81 11.82 5.50; Ta 4.39 4.03 10.44; Ta 1.84 10.12 5.11; Ta 4.49 5.70 3.92; Ta 2.59 6.16 10.88; Ta 0.26 2.83 9.14; Ta 9.51 0.81 8.39; Ta 0.28 0.27 6.12; Ta 10.22 0.00 1.53; Ta 9.95 8.76 0.78; Ta 6.05 0.51 4.83; Ta 10.31 7.36 8.19; Ta 8.75 6.06 1.67; Ta 0.39 4.74 6.78; Ta 5.42 8.22 6.08; Ta 7.72 7.06 4.60; Ta 9.90 3.98 11.54; Ta 1.60 0.18 2.96; Ta 7.20 1.97 7.31; Ta 5.98 9.66 11.18; Ta 6.13 6.56 10.88; Ta 5.89 10.56 2.32; Ta 8.72 9.42 3.00; Ta 0.67 9.69 7.81; Ta 10.35 1.64 3.89; Ta 3.46 10.94 0.36; Ta 2.81 11.53 7.61; Ta 6.65 11.01 7.45; Ta 3.06 1.17 5.21; Ta 7.96 1.42 0.31; Ta 10.37 10.87 10.51; Ta 5.71 1.61 9.98; Ta 3.69 8.52 10.00; Ta 7.31 6.60 8.01; Ta 7.17 4.32 3.56; Ta 8.02 4.46 6.22; Ta 8.34 8.79 9.89; Ta 2.16 6.23 2.12; Ta 3.09 6.33 6.50; Ta 5.70 2.78 1.81"}, {"lattice": [[11.746, -0.031, 0.101], [-0.033, 11.528, 0.166], [0.1, 0.165, 11.921]], "atoms": "Ru 1.80 2.54 0.97; Ru 4.49 1.43 1.18; Ru 2.71 7.19 3.85; Ru 4.72 1.30 6.58; Ru 6.61 7.74 2.54; Ru 8.67 4.38 5.43; Ru 2.22 4.69 5.06; Ru 5.87 4.02 4.68; Ru 1.82 5.93 11.84; Ru 7.15 0.52 8.40; Ru 10.55 9.24 0.57; Ru 1.32 8.82 11.50; Ru 0.51 3.07 3.75; Ru 11.36 6.69 7.72; Ru 2.74 1.95 5.08; Ru 11.37 3.81 0.96; Ru 8.69 0.08 5.99; Ru 9.45 7.14 5.59; Ru 8.51 3.45 0.76; Ru 0.61 1.27 9.25; Ru 3.66 4.39 9.76; Ru 7.96 1.60 10.82; Ru 2.21 11.45 7.10; Ru 8.43 7.54 0.33; Ru 7.98 10.05 1.68; Ru 1.82 9.43 5.18; Ru 6.02 3.52 2.01; Ru 6.48 4.86 7.15; Ru 1.56 4.76 8.05; Ru 7.81 2.12 3.93; Ru 2.61 9.60 2.64; Ru 3.89 10.98 4.90; Ru 3.37 10.68 11.94; Ru 4.53 6.36 5.76; Ru 6.29 9.56 9.01; Ru 11.55 1.00 2.27; Ru 10.95 10.38 9.97; Ru 11.44 5.58 10.20; Ru 11.16 11.52 7.32; Ru 6.65 11.05 4.00; Ru 4.28 11.35 8.92; Ru 6.41 5.17 9.70; Ru 2.96 2.18 8.32; Ru 8.21 3.32 8.66; Ru 10.35 2.84 10.68; Ru 0.63 7.61 1.99; Ru 4.43 6.61 11.05; Ru 10.56 9.76 5.20; Ru 10.62 5.51 3.32; Ru 3.41 3.33 2.99; Ta 4.44 6.45 8.41; Ta 6.10 3.18 11.40; Ta 10.68 6.28 0.70; Ta 7.08 2.28 6.41; Ta 0.59 0.29 4.78; Ta 5.82 11.61 11.09; Ta 6.32 5.87 0.62; Ta 7.05 6.41 4.88; Ta 0.99 0.21 11.77; Ta 2.54 0.65 2.69; Ta 0.37 9.18 7.30; Ta 4.93 8.53 4.45; Ta 3.41 7.67 1.18; Ta 9.43 8.04 2.78; Ta 7.96 9.14 4.88; Ta 4.13 8.91 10.20; Ta 1.21 3.52 10.44; Ta 0.95 2.51 6.74; Ta 1.86 10.56 9.48; Ta 9.38 11.43 3.50; Ta 11.36 4.88 5.71; Ta 3.42 1.66 10.82; Ta 5.20 1.57 3.84; Ta 9.87 2.89 2.82; Ta 1.53 5.24 2.49; Ta 6.56 7.88 7.07; Ta 4.96 10.49 2.13; Ta 8.80 6.04 7.85; Ta 0.13 7.60 4.49; Ta 9.92 0.43 0.28; Ta 3.98 3.95 6.73; Ta 9.05 9.38 7.77; Ta 8.03 5.12 2.75; Ta 8.48 10.26 10.68; Ta 10.66 3.83 8.32; Ta 3.55 9.13 7.34; Ta 6.08 10.67 6.52; Ta 8.84 5.12 10.72; Ta 10.04 2.21 5.75; Ta 4.66 5.66 3.11; Ta 6.19 8.97 12.10; Ta 3.68 4.22 0.50; Ta 2.08 6.80 6.53; Ta 7.22 1.04 1.47; Ta 0.08 10.06 2.54; Ta 1.75 7.39 9.46; Ta 10.35 7.88 10.01; Ta 9.63 0.98 8.76; Ta 5.54 2.52 8.88; Ta 7.36 7.52 9.91"}, {"lattice": [[11.759, 0.209, -0.059], [0.205, 11.746, -0.09], [-0.057, -0.09, 11.718]], "atoms": "Ru 1.76 1.90 0.08; Ru 1.65 7.42 7.16; Ru 8.26 2.88 7.56; Ru 8.03 9.80 9.59; Ru 5.29 10.35 5.59; Ru 2.39 4.57 3.01; Ru 4.19 0.46 0.49; Ru 1.89 3.42 9.65; Ru 7.29 4.79 8.85; Ru 6.56 4.23 11.32; Ru 8.90 5.29 11.01; Ru 6.87 8.25 5.44; Ru 4.09 9.98 1.51; Ru 1.06 4.08 5.38; Ru 1.11 11.34 8.42; Ru 11.20 7.96 3.49; Ru 0.45 5.08 8.01; Ru 4.73 6.39 11.36; Ru 1.61 9.06 2.38; Ru 6.75 11.10 1.66; Ru 7.47 10.83 4.30; Ru 9.46 11.16 2.66; Ru 3.24 9.86 7.41; Ru 5.95 8.93 7.89; Ru 8.83 6.67 3.67; Ru 10.50 3.37 9.29; Ru 10.97 10.30 10.28; Ru 4.02 2.49 8.08; Ru 5.99 1.19 6.28; Ru 8.52 3.79 4.44; Ru 4.14 10.02 10.13; Ru 6.31 0.16 10.71; Ru 11.23 7.67 8.90; Ru 10.11 6.61 1.31; Ru 10.69 3.73 0.63; Ru 4.15 5.39 4.73; Ru 11.01 2.06 4.66; Ru 11.24 0.66 0.90; Ru 5.73 6.33 7.13; Ru 0.45 7.77 11.39; Ru 4.15 2.87 11.04; Ru 2.13 0.20 2.24; Ru 7.91 10.59 6.86; Ru 1.02 11.68 5.96; Ru 5.11 4.63 1.73; Ru 2.14 6.26 9.71; Ru 10.31 11.20 5.28; Ru 3.83 2.84 5.40; Ru 7.39 1.42 3.21; Ru 10.65 1.29 7.34; Ta 1.79 10.81 -0.09; Ta 6.25 2.29 9.38; Ta 8.49 1.36 5.59; Ta 1.61 6.63 4.53; Ta 6.26 9.20 11.59; Ta 3.37 0.45 6.53; Ta 9.67 2.07 2.43; Ta 11.44 1.23 10.13; Ta 5.74 9.07 3.17; Ta 10.92 6.82 6.19; Ta 0.73 9.16 5.53; Ta 5.88 3.31 3.75; Ta 3.82 7.00 2.50; Ta 1.97 1.60 4.42; Ta 5.70 11.37 8.27; Ta 2.67 4.78 0.27; Ta 10.80 4.99 3.52; Ta 9.29 8.89 5.02; Ta 2.90 5.07 7.03; Ta 10.57 10.00 7.66; Ta 3.09 10.12 4.20; Ta 9.29 8.02 10.95; Ta 8.26 5.76 6.10; Ta 7.05 6.76 1.08; Ta 3.06 8.21 -0.02; Ta 6.32 2.07 0.96; Ta 8.93 11.33 -0.06; Ta 5.89 3.86 6.66; Ta 0.68 2.69 2.29; Ta 8.72 2.50 10.98; Ta 1.50 9.04 9.25; Ta 3.59 2.51 2.03; Ta 8.59 0.48 8.75; Ta 4.83 0.45 3.66; Ta 8.47 8.03 7.72; Ta 8.20 4.44 1.85; Ta 3.99 7.63 8.80; Ta 4.12 7.86 5.73; Ta 0.23 11.31 3.34; Ta 9.68 5.72 8.62; Ta 11.07 9.60 1.22; Ta 6.73 6.99 9.78; Ta 10.46 3.84 6.43; Ta 1.20 2.35 7.49; Ta 2.93 0.71 9.71; Ta 4.58 4.80 9.37; Ta 8.43 8.93 2.12; Ta 11.70 5.42 10.73; Ta 0.93 6.45 1.72; Ta 6.30 6.23 3.97"}], "run_times": ["r²SCAN relaxations of a host's cell, and its pressures in PBEsol and RPBE, in the DFT code, 2 runs (100 atoms): 56 to 58 s each on one H100.", "r²SCAN relaxations of a host's cell, and its pressures in PBEsol and RPBE, in the DFT code, 2 runs (100 atoms): 61 to 69 s each on one H200.", "a search for open vacancies on the learned potential PET-MAD-S 1.6, 3 runs (100 atoms): 1,055 to 2,409 s each on 8 vCPUs (AMD EPYC).", "a search for paths on the learned potential PET-MAD-S 1.6, 3 runs (99 atoms): 1,474 to 2,438 s each on 4 vCPUs (AMD EPYC, Intel Xeon).", "r²SCAN relaxations and elastic bands in the DFT code, for a hop into a vacancy, 10 runs (99 atoms): 35 to 85 s each on one H200.", "r²SCAN relaxations and elastic bands in the DFT code, for a hop into a vacancy (99 atoms): 42 s on one H100.", "searches for lower electronic states, and single points in r²SCAN, PBEsol and RPBE, in the DFT code, 3 runs (100 atoms): 46 to 56 s each on one H200.", "r²SCAN relaxations at two volumes in the DFT code (100 atoms): 21 s on one H200."]}